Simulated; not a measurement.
{"formula": "PbTeO3", "space_group": "P4_1", "property": "Seebeck coefficient against doping and temperature", "of": {"carriers": "holes"}, "method": {"name": "Boltzmann equation at a constant relaxation time, on r²SCAN's bands with spin–orbit coupling", "program": "The DFT code and BoltzTraP2 26.3.1", "known_error": "In our only tests with gaps over 1 eV in r²SCAN, on three oxides and TiCoSb, whose gaps reach 2.2 eV, it fell short of all 14 measured coefficients, typically by a third. Our checks add no k-points between the lines that a note describes, so a value can occasionally be off by several times what they show, above all where many bands cross near an edge, as in a supercell."}, "notes": ["Each mass is that of one parabolic band with as many holes and the same conductivity or Seebeck coefficient.", "The values without an axis are for grains of all orientations side by side.", "While one sign of carrier conducts, the coefficient depends on how the relaxation time changes with energy, and not on its length. The second set of values has scattering in proportion to the density of states, which in doped crystals missed measurements by more, nearly always falling short, and sometimes had the wrong sign.", "Doping only moves the Fermi level in the static crystal's bands, which is crude at 10²¹ per cm³. Phonon drag and polarons are left out, and whether the crystal can be so doped or so heated isn't calculated.", "The remaining notes are on the crystal's structure and ground state.", "The gap in r²SCAN is typically 20 to 30% too narrow, by our tests.", "With spin–orbit coupling a gap in r²SCAN is usually too narrow, so it needn't be nearer the real one than the gap without."], "caution": "Some of these results are doubtful; see the notes after them.", "structure": {"cell": {"a": 5.363, "c": 11.998}, "sites": [["Pb", "4a", 0.2442, 0.2441, 0], ["Te", "4a", 0.2497, 0.2562, 0.4913], ["O", "4a", 0.018, 0.6143, 0.3387], ["O", "4a", 0.0634, 0.8801, 0.9521], ["O", "4a", 0.1215, 0.4773, 0.5976]], "relaxed_in": "r²SCAN", "starting_structure": "a calculated one from the Materials Project"}, "values": {"net_doping_per_cm3": [1e+18, 1e+19, 1e+20, 1e+21], "seebeck_coefficient_microvolt_per_K": {"300 K": [711, 513, 319, 146], "600 K": [788, 590, 392, 196], "900 K": [815, 617, 418, 219]}, "seebeck_coefficient_with_scattering_by_density_of_states_microvolt_per_K": {"300 K": [632, 434, 242, 90], "600 K": [752, 553, 357, 177], "900 K": [801, 602, 405, 212]}, "seebeck_coefficient_by_axis_microvolt_per_K": {"a": {"300 K": [716, 518, 324, 151], "600 K": [792, 593, 395, 199], "900 K": [814, 616, 417, 217]}, "c": {"300 K": [678, 480, 284, 105], "600 K": [760, 562, 364, 173], "900 K": [827, 628, 431, 242]}}, "conductivity_over_relaxation_time_1e18_per_ohm_m_s": {"300 K": [0.011, 0.11, 1.1, 9.0], "600 K": [0.0078, 0.078, 0.77, 7.1], "900 K": [0.0062, 0.062, 0.62, 5.8]}, "conductivity_over_relaxation_time_by_axis_1e18_per_ohm_m_s": {"a": {"300 K": [0.014, 0.14, 1.4, 12], "600 K": [0.01, 0.1, 1.0, 9.7], "900 K": [0.0084, 0.084, 0.84, 7.9]}, "c": {"300 K": [0.0043, 0.043, 0.41, 2.9], "600 K": [0.0023, 0.023, 0.23, 1.9], "900 K": [0.0018, 0.018, 0.17, 1.6]}}, "fermi_level_below_the_valence_band_top_eV": {"300 K": [-0.15, -0.09, -0.03, 0.05], "600 K": [-0.36, -0.24, -0.12, 0.01], "900 K": [-0.59, -0.41, -0.23, -0.04]}, "conductivity_mass_in_electron_masses": {"300 K": [2.6, 2.6, 2.7, 3.1], "600 K": [3.6, 3.6, 3.7, 4.0], "900 K": [4.5, 4.5, 4.6, 4.9]}, "seebeck_mass_in_electron_masses": {"300 K": [5.4, 5.4, 5.5, 5.9], "600 K": [4.9, 4.9, 4.9, 4.7], "900 K": [4.0, 4.0, 4.0, 3.8]}, "highest_power_factor_over_relaxation_time_1e10_W_per_m_K2_s": {"300 K": 19, "600 K": 27, "900 K": 28}, "doping_at_that_power_factor_per_cm3": {"300 K": 9e+20, "600 K": 1e+21, "900 K": 1e+21}, "seebeck_coefficient_at_that_power_factor_microvolt_per_K": {"300 K": 154, "600 K": 196, "900 K": 219}, "gap_of_these_bands_eV": 2.99}, "ground_state": {"method": "r²SCAN", "program": "dft", "energy_above_hull_meV_per_atom": 0, "magnetic_order": "none"}, "notes_on_the_results": {"notes": ["The bands have a gap of 2.99 eV, against a gap of 3.18 eV without spin–orbit coupling.", "Within 0.3 eV of their top, the valence bands have maxima at a point near k = (0.38, 0.04, 0) (4 valleys, in one spin–orbit branch), at R (2 valleys, 0.08 eV lower), at a point near k = (0.1, 0.36, 0) (4 valleys, in one spin–orbit branch, 0.23 eV lower) and at a point near k = (0.1, 0.36, 0) (4 valleys, in one spin–orbit branch, 0.25 eV lower). Here k is in the reciprocal axes of the conventional cell. Valleys with a barrier of under 15 meV between them count as one. Where the coupling parts the spins, a valley that is named for a point may lie beside it. Where two bands cross, the interpolation can make the crossing look like a valley.", "The sums count the calculated bands' states within 1.2 eV of the band edges, with BoltzTraP2's limit on the Fermi function's argument (fd._FD_XMAX) set to 60. For the second set, our script finds the mean squared velocity at each energy in bins of 0.005 meV, on up to eight randomly shifted k-meshes.", "BoltzTraP2 interpolated the bands from 1,080 k-points that symmetry leaves distinct, and misses further points near the edges by about 1 meV. The crystal's lattice planes lie up to 12.0 Å apart, so each k-point near a band edge was put on a line of 16 across the zone, at right angles to those planes. As a check, the sums were repeated with lines of half as many, and with a Fourier series that is smoother from one line to the next, each time with other random shifts. That changes the given tables of Seebeck coefficients and conductivities by 5% or less, with a coefficient's size taken as at least 86 μV/K and at most 500.", "The highest power factor is sought among the dopings of 10¹⁷ to 10²¹ per cm³ that give the coefficient the carriers' own sign, and leave the Fermi level within 0.5 eV of the gap. At 600 and 900 K it is still rising at one of those limits."]}, "run_times": {"this_property": ["r²SCAN+SOC single point with band energies, 7 runs (20 atoms, 36 k-points): from 32 s (bands at 28 k-points) to 7.5 min (bands at 196 k-points) on 16 vCPUs, summing to 31 min.", "BoltzTraP2, band interpolation and Boltzmann transport, 3 runs (20 atoms, 30 bands): from 28 s (566 irreducible k-points) to 32 s (1,080 irreducible k-points) on 4 vCPUs (AMD EPYC), summing to 90 s.", "BoltzTraP2, band interpolation and search for valleys (20 atoms, 30 bands, 305 irreducible k-points): 3 s on 4 vCPUs (AMD EPYC).", "Together these used 8.3 vCPU-hours."]}}